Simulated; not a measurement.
{"formula": "Ca2AuIn7", "space_group": "P-4m2", "property": "Mössbauer parameters", "of": {"nucleus": "197Au"}, "method": {"name": "r²SCAN", "program": "dft", "known_error": "Those of linear gold(I) were 11 to 38% too small, and those of square-planar gold(III) up to 1.9 mm/s off, most of all where the measured one is near zero."}, "notes": ["Spin–orbit coupling is left out, which can move the gradients at and beside Au and In. In our tests it moved some heavy elements' by next to nothing, and Bi's in Bi₂Se₃ by over half."], "structure": {"cell": {"a": 4.633, "c": 12.443}, "sites": [["Ca", "2g", 0, 0.5, 0.2192], ["Au", "1a", 0, 0, 0], ["In", "1b", 0.5, 0.5, 0], ["In", "1c", 0.5, 0.5, 0.5], ["In", "1d", 0, 0, 0.5], ["In", "2g", 0, 0.5, 0.6456], ["In", "2g", 0, 0.5, 0.8671]], "relaxed_in": "r²SCAN", "starting_structure": "a guess, made by putting other elements into a known structure and scaling its cell"}, "values": {"sites": {"Au": {"isomer_shift_mm_per_s": null, "quadrupole_splitting_mm_per_s": -1.31, "Vzz_1e21_V_per_m2": -12.3, "asymmetry": 0, "Vzz_axis": "along c"}}}, "ground_state": {"method": "r²SCAN", "program": "dft", "energy_above_hull_meV_per_atom": 93, "magnetic_order": "none"}, "notes_on_the_results": {"notes": ["The parameters are for atoms at rest. Velocities are for the γ ray of 77.3 keV. The splitting has the sign of eQVzz, for the ground level's tabulated quadrupole moment Q of +547 mb (Stone, IAEA, INDC(NDS)-0833, 2021).", "At Au the isomer shift comes out as +2.27 mm/s.", "At Au, a coarser mesh of k-points changes the quadrupole splitting by 0.07 mm/s.", "By Löwdin's projections in the DFT code, Au's d orbitals hold 9.68 electrons, and dxy + dx²−y² − (dxz + dyz)/2 − dz² is +0.02, with z along the axis of Vzz. These counts move charge from anions to cations, so they compare only between sites with like neighbours, and to about 0.03 electron. A positive imbalance makes Vzz more positive, but uneven p orbitals, which aren't counted, often outweigh it.", "The isomer shift is against a source in Pt, from the density at the nucleus by a straight line that is fitted to the measured shifts of 12 sites. It misses those by nearly a fifth of their range, so the shift isn't given as a value.", "The remaining notes are on the crystal's structure and ground state.", "Another structure of this formula, one built by analogy with a form of Ca₂AuGa₇, in space group P4mm, lies 45 meV per atom below the crystal."]}, "run_times": {"this_property": ["r²SCAN single point with electric field gradients (10 atoms, 1,568 k-points): 2.3 min on 4 vCPUs (Intel Xeon).", "r²SCAN single point with electric field gradients on a coarser k-mesh as a check (10 atoms, 726 k-points): 82 s on 4 vCPUs (Intel Xeon).", "r²SCAN single point (10 atoms, 324 k-points): 36 s on 4 vCPUs (AMD EPYC).", "Together these used 17 vCPU-minutes."]}}